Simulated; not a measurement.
{"formula": "KAg2PS4", "space_group": "I-42m", "property": "the band gap in LAK, TASK, mTASK or HLE17, semilocal stand-ins for a hybrid", "method": {"name": "a meta-GGA made for gaps, starting from the crystal as relaxed in r²SCAN", "program": "VASP 6.6.1", "settings": {"functional": "TASK"}, "run_in": "TASK", "in_general": "Each meta-GGA is self-consistent on the ground state's structure and magnetic order, without spin–orbit coupling. In our tests against measured gaps, mean errors for s–p semiconductors and wide-gap insulators were: TASK +0.1 and −0.5 eV, mTASK +0.4 and +0.5, LAK −0.2 and −2.4, HLE17 −0.3 and −1.7, and r²SCAN −0.6 and −2.5. All were low for oxides with empty d shells, and TASK averaged −0.7 in oxides and fluorides. VASP gives the levels, and our own scripts find the band edges. Any check in GPAW calls Libxc through a wrapper of our own for LAK and HLE17, and makes some of its PAW files afresh."}, "structure": {"cell": {"a": 6.632, "c": 8.247}, "sites": [["K", "2a", 0, 0, 0], ["Ag", "4d", 0, 0.5, 0.25], ["P", "2b", 0, 0, 0.5], ["S", "8i", 0.1813, 0.1813, 0.3601]], "relaxed_in": "r²SCAN", "starting_structure": "a measured one from the Crystallography Open Database"}, "values": {"band_gap_in_TASK_in_eV": 2.5, "excess_of_the_least_direct_gap_over_the_band_gap_in_TASK_in_eV": 0.15}, "notes_on_the_results": {"notes": ["Band gap in TASK, by VASP, on the structure that r²SCAN gave: 2.50 eV, indirect, from the zone-boundary point k = (0, 0, 1) to Γ. The least direct gap is 2.65 eV, at the zone-boundary point k = (0, 0, 1). Here k is in the reciprocal axes of the conventional cell.", "Band gap in r²SCAN itself, by our DFT code in the ground state: 1.61 eV, indirect, from the zone-boundary point k = (0, 0, 1) to Γ."]}, "run_times": {"this_calculation": ["VASP, TASK ground state and band-edge search (8 atoms, 75 k-points): 1.8 min on 16 vCPUs (Intel Xeon)."]}}